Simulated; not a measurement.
{"formula": "Ho3Ag3Ga8", "space_group": "Immm", "property": "optical response and colour of a metal", "method": {"name": "r²SCAN", "program": "our DFT code", "known_error": "In our tests on 21 metals, its reflectance near 633 nm missed the measured one by 4 percentage points in the median, but by 19 to 28 in copper, TiN and AuAl₂, and in an earlier test by 38 in VN."}, "notes": ["The spectrum is that of independent particles, without local fields or spin–orbit coupling. The free electrons' damping isn't calculated, but taken as 0.1 eV. The transitions between bands are smeared by 0.1 eV, and their lifetimes, which would smooth peaks and dips, are left out.", "A reflectance is a flat surface's at normal incidence, and the colour is that of its mirror reflection in daylight. They and ε are means over polarisations. The film is free-standing and has that mean ε, and the sunlight is AM1.5G. The sphere is far smaller than the wavelength, and a value for a range is a mean over photon energy.", "r²SCAN puts the filled d bands of Ag too high, so any transitions from them begin too low, in a true metal by some tenths of an eV. The 4f electrons of Ho are held in the core, so every transition from or to them is missing.", "The lowest plasmon is taken as the first energy at which ε₁ rises through zero with an ε₂ under 2, or under 5 if that zero is sharp. The strongest peak of energy loss can lie far higher. Over 8 eV ε₁ often grazes zero, so the plasmon can be many eV wide, and another zero could have counted. Its energy hasn't been tested against measurement.", "The remaining notes are on the crystal's structure and ground state.", "Ho is calculated as trivalent, with its 4f electrons held in the core, so their moment and levels are left out. Its PAW file is pslibrary's, regenerated with an added f projector that was set by agreement with VASP."], "values": {"unscreened_plasma_energy_of_free_electrons_eV": 3.06, "least_unscreened_plasma_energy_over_polarisations_eV": 2.39, "polarisation_of_plasmon_and_onset": "along a", "lowest_plasmon_eV": 13.82, "interband_onset_eV": null, "reflectance_percent": {"450 nm": 59, "550 nm": 60, "633 nm": 61, "650 nm": 61}, "permittivity_at_633_nm": {"ε1": 2.1, "ε2": 34}, "interband_ε2": {"0.5 eV": 51, "0.75 eV": 39, "1 eV": 37, "1.25 eV": 36, "1.5 eV": 34, "2 eV": 33, "3 eV": 21, "5 eV": 6.4}, "colour_CIELAB": {"L*": 82, "a*": 1, "b*": 1, "C*": 1}, "sunlight_absorbed_by_an_opaque_piece_percent": 40, "daylight_through_a_10_nm_film_percent": 14, "width_of_hyperbolic_range_eV": 0.0, "absorption_of_a_small_sphere_in_water_um2_per_um3": {"400 to 700 nm": 10, "700 to 1350 nm": 3.6}, "mean_interband_ε2_from_800_to_2500_nm": 39}, "structure": {"cell": {"a": 4.263, "b": 9.476, "c": 12.842}, "sites": [["Ho", "2a", 0, 0, 0], ["Ho", "4i", 0, 0, 0.301], ["Ag", "2d", 0.5, 0, 0.5], ["Ag", "4h", 0, 0.1969, 0.5], ["Ga", "8l", 0, 0.2811, 0.1432], ["Ga", "8l", 0, 0.3696, 0.3408]], "relaxed_in": "r²SCAN", "starting_structure": "a calculated one from the Materials Project"}, "ground_state": {"method": "r²SCAN", "program": "our DFT code", "energy_above_hull_meV_per_atom": 0, "magnetic_order_without_4f_moments": "none"}, "notes_on_the_results": {"notes": ["The free electrons' plasma energy is 3.06 eV (3.5 along a, 2.4 along b and 3.2 along c). The plasmon is given for light polarised along a, where the crystal conducts best. That polarisation's ε₁ first rises through zero at 0.96 eV, but with an ε₂ of 32 that is too damped to count as a plasmon. The lowest zero that is sharp, or has little loss, is the plasmon at 13.82 eV.", "For light polarised along a, the ε₂ of the transitions between bands is already over 1 at 0.3 eV, the lowest energy that is looked at, so no onset is given. A clear window, in which it stays under 1 just above the plasmon, is looked for only where the plasmon lies under 5 eV.", "At 633 nm, by axis, ε is 5.7 + 36i along a, −0.36 + 35i along b and 0.86 + 31i along c. Depending on the polarisation, it reflects 61% along a, 62% along b and 60% along c, a contrast of 2 points.", "The absorption of a small sphere of it in water has no strong, clear peak between 0.5 and 5 eV, but rises to 82 μm² per μm³ by 5 eV. The sphere's plasmon needs ε₁ near −3.5 and a small ε₂.", "From 0.3 eV, the lowest energy that is looked at, to 0.96 eV, ε₁ is negative for one polarisation and positive for another, and that is the widest of several such stretches. But to count as hyperbolic it has to be larger in size than ε₂ in both, and no such range is 0.05 eV wide. Within that stretch it comes nearest at 0.61 eV, where ε is −13 + 52i along a, 9.6 + 43i along b and 12 + 46i along c."]}, "run_times": {"this_property": ["Our DFT code, r²SCAN single point with independent-particle optics (14 atoms, 288 k-points, 91 empty bands): 26 min on 16 vCPUs (AMD EPYC)."]}}